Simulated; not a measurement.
{"formula": "BiTa7O19", "space_group": "P-6c2", "property": "point defect", "of": {"defect": "Sn on Bi's site"}, "method": {"name": "r²SCAN supercell at one k-point, searched from several starting structures in PBEsol, relaxed in VASP, given its energies by single points in our DFT code, corrected for its size, and set against HSE06's band edges", "program": "VASP 6.6.1 for the supercells' structures, with our DFT code for their energies, our DFT code for the band edges and the permittivity, and pydefect 0.10.1 for the correction", "known_error": "Twenty donors' levels were 0.15 eV from measured ones on average, but the seven deeper than 0.1 eV were 0.4 off and the worst 1.4; formation energies were 0.5 eV off for Schottky and Frenkel pairs, nearly all in halides, and a like calculation of neutral oxygen vacancies was 0.8 eV off. All those tests but the oxygen vacancies' had VASP's energies for the supercells, and not our DFT code's. The cells weren't relaxed again in our DFT code, which would usually change the energies only slightly. A capture's relaxation and emission peak are more sensitive to that."}, "notes": ["Charges from +1 to −1 were calculated, in a supercell of 162 atoms whose images lie 10.8 Å apart. There, at one mean-value k-point, away from Γ, VASP relaxed nine defect structures with PBEsol, and then, with r²SCAN, the best at each charge that the defect held. A relaxation stops, often at its first step in the second functional, once it is predicted to gain under 4 meV more in the first or 8 meV in the second, and that gain is counted. One that runs out of steps may have up to 50 meV left. The size correction (after Kumagai and Oba) uses a static permittivity of 40 to 75 by axis.", "Only the nearest neighbours are listed, so longer bonds may be left out. In such a compound of Bi and Ta, HSE06's gap may be too wide as well as too narrow, and the levels' depths err with it. The edges' error also passes into the formation energies of charged states, and of those with a shallow or localised carrier.", "The remaining notes are on the crystal's structure and ground state.", "With spin–orbit coupling a gap in r²SCAN is usually too narrow, so it needn't be nearer the real one than the gap without."], "caution": "The crystal's structure or ground state is in some doubt; see the notes after the results.", "values": {"host_band_gap_eV": 4.42, "stable_charges": [1, -1], "transition_levels": [{"charges": "+1/-1", "above_valence_band_eV": 2.45, "below_conduction_band_eV": 1.97}], "formation_energy_with_fermi_level_at_valence_band_top_eV": {"+1": -1.6, "0": 1.29, "-1": 3.29}, "formation_energy_with_fermi_level_in_mid_gap_eV": 0.6, "growth_for_these_energies": {"favours_the_defect": "most", "chemical_potentials_from_elements_at_0_K_eV": {"Sn": -0.51, "Bi": -0.18}, "in_equilibrium_with": ["solid Ta₂O₅ (structure by analogy)", "solid SnO₂ from the Materials Project", "solid SnTa₂O₆ from the Materials Project"]}, "capture_of_a_carrier": {"charge_before": 0, "captures": "electron", "zero_phonon_line_eV": 2.41, "relaxation_energy_eV": 1.09, "mean_phonon_energy_meV": 56, "huang_rhys_factor": null, "classical_barrier_to_nonradiative_capture_eV": 0.4, "emission_peak_if_radiative_eV": 1.32, "emission_width_at_300_K_eV": 0.65}}, "structure": {"cell": {"a": 6.226, "c": 20.055}, "sites": [["Bi", "2a", 0, 0, 0], ["Ta", "2c", "1/3", "2/3", 0], ["Ta", "12l", 0.0266, 0.3341, 0.1564], ["O", "4g", 0, 0, 0.134], ["O", "4h", "1/3", "2/3", 0.1669], ["O", "6k", 0.0437, 0.2922, 0.25], ["O", "12l", 0.0991, 0.3832, 0.0571], ["O", "12l", 0.4209, 0.0875, 0.6537]], "relaxed_in": "r²SCAN", "starting_structure": "a measured one from the Crystallography Open Database"}, "ground_state": {"method": "r²SCAN", "program": "our DFT code", "energy_above_hull_meV_per_atom": 0, "magnetic_order": "none"}, "notes_on_the_results": {"notes": ["Aligned by the mean electrostatic potential, HSE06's valence-band top lies 0.55 eV below r²SCAN's, and its conduction-band bottom 0.30 eV above r²SCAN's, whose gap is 3.57 eV with the supercell's settings. These values leave out spin–orbit coupling, which narrows the ground state's gap by 0.31 eV. Unless it is said below, a deep level stays put while those edges move, so its depth changes by that edge's shift.", "The formation energies and levels are from single points in our DFT code with r²SCAN, at the same k-point, on the structures that VASP relaxed: the perfect cell's and the defect's at charges of +1, 0 and −1. The elements' energies are our DFT code's too, as the chemical potentials are. The structures, the spins, the orbitals that decide which states count and the relaxation that follows a capture are VASP's. So are r²SCAN's own gap and band edges above, and the energy by which the perfect crystal traps a carrier, which therefore compares only roughly with the energies here.", "The level (+1/−1) takes more than one electron at once (negative U), and there the charge 0 lies 0.45 eV higher.", "At a charge of −1, it has 8 O at 2.45 to 2.73 Å, where Bi had 8 O at 2.43 to 2.69 Å. At a charge of +1, it has 6 O at 2.17 Å, where Bi had 8 O at 2.43 to 2.69 Å (of which 2 O are now 2.94 Å away).", "At a charge of 0 the defect can capture an electron from the conduction-band bottom, which frees 2.41 eV. The atoms then move, by 6.2 amu^½ Å in mass-weighted distance, and give 1.09 eV to phonons, so the emission peaks at 1.32 eV. Of that relaxation, 0.17 eV is the correction for the cell's size, mostly for the ions' polarisation beyond it. The motion and its forces are only those within the cell. By the forces that set off that motion, the phonons' mean energy is 56 meV, and so the Huang–Rhys factor is 20. That makes the band 0.58 eV wide at half its height in the cold, and 0.65 eV at 300 K. The two states' parabolas cross 0.40 eV up, which is the classical barrier to capture without light. Any error in HSE06's gap passes into these energies. This capture is at the level (0/−1), 2.00 eV above the valence-band top and 2.41 eV below the conduction-band bottom. That isn't among the levels above, since the state at a charge of 0 misses being stable by 0.45 eV where it comes nearest. In that state, with one unpaired electron and 39% of the atoms' spin on one Sn, it has 8 O at 2.32 to 2.84 Å, where Bi had 8 O at 2.43 to 2.69 Å. Stiff modes rule the phonons' mean energy, and far softer ones the atoms' motion, so that Huang–Rhys factor can't be trusted. The electron is taken from its band's edge, though by this method it first traps itself in this crystal, by perhaps 0.20 eV, which would lower the zero-phonon line by as much. In our tests in GaN, this method's emission peaks were 0.15 to 0.9 eV too low.", "O₂ is taken as no richer than at 1000 K and 1 bar, and all else is at 0 K. With the Fermi level less than 1.60 eV above the valence-band top, or less than 1.12 eV below the conduction-band bottom, its energy is below zero, so it would form until it had pushed the Fermi level back.", "The remaining notes are on the crystal's structure and ground state.", "The ground state's band edges weren't searched for again with spin–orbit coupling, so its gap with that may be too wide.", "Without spin–orbit coupling, a wide gap in r²SCAN of an oxide of Bi is typically within about 10% of the measured edge of absorption."]}, "run_times": {"this_property": ["Our DFT code, r²SCAN single point, 5 runs: from 49 s (54 atoms, 32 k-points) to 5.2 min (162 atoms, 1 k-point, spin-polarised) on 4 vCPUs, summing to 13 min.", "Our DFT code, HSE06 single point with band energies (54 atoms, 9 k-points, bands at 1 k-point): 3.2 min on 16 vCPUs (AMD EPYC).", "Our DFT code, r²SCAN single point with band energies (54 atoms, 50 k-points, bands at 4 k-points): 45 s on 4 vCPUs (Intel Xeon 6975P-C).", "Our DFT code, r²SCAN DFPT Γ-point phonons, permittivity and Born charges with their ground state (54 atoms, 32 k-points, further k-points of its own for the field's response): 8.1 min on 16 vCPUs (AMD EPYC).", "pydefect, finite-size charge corrections, 10 runs: 2 to 4 s each on 4 vCPUs (Intel Xeon), summing to 29 s.", "Its runs, timed or not, include those on the perfect crystal, and any on an element, but not those behind its hull of competing phases."]}}